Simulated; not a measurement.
{"formula": "RbTlFe2Cl8", "space_group": "C2/m", "property": "effective masses", "method": {"name": "r²SCAN+U+rVV10 without spin–orbit coupling or phonons, as the bare bands' conductivity masses, averaged over each edge's carriers at 300 K", "program": "The DFT code and BoltzTraP2 26.3.1"}, "notes": ["A carrier's mass is the harmonic mean over directions.", "The distance to the next band is the least at one k-point, among the states within 0.1 eV of the edge.", "The masses are averaged over magnetic domains.", "Spin–orbit coupling on its heavy atoms can change the masses markedly.", "The moments are held in their order, which a real crystal may have lost at 300 K. Another order, even of nearly the same energy, can halve or double a heavy mass.", "Values are capped at 50 mₑ. A heavier mass is only rough, and the interpolation's noise can make it far too light.", "These masses can depend strongly on the U, and with the same U two codes differed by a quarter in one of our tests. Real carriers in such a crystal may hop as small polarons, which are left out.", "The remaining notes are on the crystal's structure and ground state.", "In our tests on five chlorides and bromides, the gap in r²SCAN with a U was up to 1.5 eV too narrow.", "r²SCAN+U+rVV10 can choose the wrong magnetic order, or give one to a crystal that really has none."], "caution": "Some of these results are doubtful; see the notes after them.", "values": {"electron_mass_mₑ": 48, "electron_masses_by_direction_mₑ": {"at 15° from the normal to the bc plane": 34, "at 15° from c": "over 50", "along b": "over 50"}, "electron_density_of_states_mass_mₑ": 18, "effective_density_of_conduction_states_at_300_K_per_cm3": 1.9e+21, "distance_to_the_next_conduction_band_of_its_spin_eV": 0.0, "hole_mass_mₑ": 6.0, "hole_masses_by_direction_mₑ": {"at 10° from [101]": 3.4, "along b": 7.1, "at 7° from [10−1]": 14}, "hole_density_of_states_mass_mₑ": 5.3, "effective_density_of_valence_states_at_300_K_per_cm3": 3.1e+20, "distance_to_the_next_valence_band_of_its_spin_eV": 0.0}, "structure": {"cell": {"a": 9.901, "b": 7.129, "c": 10.463, "beta": 91.24}, "sites": [["Rb", "2a", 0, 0, 0], ["Tl", "2c", 0, 0, 0.5], ["Fe", "4i", 0.441, 0, 0.7452], ["Cl", "4i", 0.3245, 0, 0.5631], ["Cl", "4i", 0.3304, 0, 0.9263], ["Cl", "8j", 0.0736, 0.2501, 0.7463]], "relaxed_in": "r²SCAN+U+rVV10 (U = 2.5 eV on Fe)", "starting_structure": "a calculated one from the Alexandria database"}, "ground_state": {"method": "r²SCAN+U+rVV10", "program": "dft", "energy_above_hull_meV_per_atom": 26, "magnetic_order": "antiferromagnetic"}, "notes_on_the_results": {"notes": ["Electrons: 34.4 mₑ at 15° from the normal to the bc plane, 57 at 15° from c and 65 along b, with a harmonic mean of 48.2. Their density-of-states mass, with all bands and valleys, is 17.7 mₑ. At the edge's own wavevector, the next band of its spin lies 0.05 eV higher. Among the states within 0.1 eV of the edge, that vertical distance falls to zero.", "The magnetic cell is twice as large as the crystal's primitive cell. That folds the bands, so the next band can be the same one, brought from another wavevector.", "The remaining notes are on the crystal's structure and ground state.", "The crystal's relaxation moved far from the starting structure."], "on_the_method": {"known_error": "We have no test on magnets or on bands as narrow as its electrons' and holes', whose masses depend strongly on the functional and the U, and whose real carriers often hop as small polarons."}}, "run_times": {"this_property": ["r²SCAN+U+rVV10 single point with band energies, 5 runs (24 atoms, 64 k-points, spin-polarised): from 87 s (bands at 256 k-points) to 5.1 min (bands at 320 k-points) on 16 vCPUs, summing to 15 min.", "BoltzTraP2, band interpolation and Boltzmann transport (24 atoms, 32 bands, 541 irreducible k-points): 7 s on 4 vCPUs (AMD EPYC).", "Together these used 3.9 vCPU-hours."]}}